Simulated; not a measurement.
{"series": "WO2Cl2* → WOCl2* + O* on tetragonal WSi₂(112)", "what_changes": "the layer that covers the face", "about": "These values are gathered from the members' own records, and the series may have further members that aren't given here. A pair of members is compared in the methods that have both. The methods disagree on it if two put it in opposite orders, each by more than any stated margin, and it's otherwise too close to tell if one is within that margin. Signs are counted likewise. A percentage is null where the mean size is within the margin. Agreement between methods doesn't show that they're right.", "quantities": [{"quantity": "the top above the free molecule, in eV", "methods_and_checks": ["Plane-wave PAW DFT. rev-vdW-DF2 made the structures and vibrations, from starts that learned potentials proposed, and r²SCAN+rVV10, optB88-vdW and RPBE are single points on those structures. optB88-vdW is close kin to rev-vdW-DF2, so their agreement shows little. RPBE has no dispersion, so it binds large fragments too weakly, to the slab and to each other. A star marks what is adsorbed. Energies are electronic, with no zero-point energy unless they say so. PET-MAD ran with D3 dispersion. A covered cell keeps its whole layer, and no barrier to getting through that is counted. Against 15 barriers of small molecules on Ru, Rh, Ir and NiAl, derived from measurements (three are those of functionals that match molecular beams, one of them RPBE), the mean absolute error was 0.41 eV (46% of the mean size) in rev-vdW-DF2, 0.50 (55%) in r²SCAN+rVV10, 0.35 (39%) in optB88-vdW and 0.16 (18%) in RPBE. On average rev-vdW-DF2 put the 7 from the gas 0.56 eV (77%) too low, the 5 splittings on the surface 0.29 eV (31%) too low and the 3 recombinations 0.28 eV (22%) too high. In rev-vdW-DF2, 29 differences between them of over 0.2 eV (0.87 on average) were 58% off, and 86% had the right sign. So rev-vdW-DF2 missed our pass mark (0.2 eV and 25%, with differences under 50% off and 85% right in sign). RPBE met it. Trends between faces are barely tested. No measured case had a halogen, a precursor or a large ligand, or was on Mo or a silicide. That check is of clean faces. Among spectators only two values were checked, water's binding among O on Ru and CO's barrier to burning among O on Rh (with 0.44 of a layer, against the measured 0.5), and the mean absolute error was 0.18 eV (20% of the mean size) in rev-vdW-DF2, 0.33 (37%) in r²SCAN+rVV10, 0.18 (21%) in optB88-vdW and 0.27 (30%) in RPBE. These are too few for a pass."], "members": [{"member": "none", "rev-vdW-DF2": -1.85, "r²SCAN+rVV10": -2.16, "optB88-vdW": -1.95, "RPBE": -0.28}, {"member": "N(CH3)2*, 5 in the cell, or 4.0 a nm²", "note": "Its own record lists doubts. ", "rev-vdW-DF2": -0.54, "r²SCAN+rVV10": -0.92, "optB88-vdW": -0.75, "RPBE": 2.24}, {"member": "CH3*, 6 in the cell, or 4.8 a nm²", "note": "Its own record lists doubts. ", "rev-vdW-DF2": -0.94, "r²SCAN+rVV10": -1.18, "optB88-vdW": -1.15, "RPBE": 1.41}, {"member": "I*, 7 in the cell, or 5.6 a nm²", "note": "Its own record lists doubts. ", "rev-vdW-DF2": -0.52, "r²SCAN+rVV10": -0.89, "optB88-vdW": -0.54, "RPBE": 2.16}, {"member": "H*, 9 in the cell, or 7.2 a nm²", "note": "Its own record lists doubts.", "rev-vdW-DF2": -1.72, "r²SCAN+rVV10": -2.14, "optB88-vdW": -1.74, "RPBE": -0.04}, {"member": "Cl*, 10 in the cell, or 8.0 a nm²", "note": "Its own record lists doubts. ", "r²SCAN+rVV10": -0.33, "optB88-vdW": 0.17, "RPBE": 2.86}, {"member": "O*, 15 in the cell, or 12.1 a nm²", "note": "On the lowest proposed path DFT couldn't converge this step's saddle, so the barrier is only an estimate, which may be too high or too low. Its own record lists doubts. ", "r²SCAN+rVV10": -1.68, "optB88-vdW": -0.98, "RPBE": 1.29}, {"member": "Si*, 18 in the cell, or 14.5 a nm²", "note": "The saddle's mode hardly changes the reacting W–O distance, so it's mainly another motion, such as a turn, a slide or an approach to the slab. Its own record lists doubts.", "r²SCAN+rVV10": -1.76, "optB88-vdW": -1.58, "RPBE": -0.12}, {"member": "W*, 23 in the cell, or 18.5 a nm²", "note": "On the lowest proposed path DFT couldn't converge this step's saddle, so the barrier is only an estimate, which may be too high or too low. Its own record lists doubts.", "rev-vdW-DF2": -6.58, "r²SCAN+rVV10": -7.42, "optB88-vdW": -6.59, "RPBE": -5.0}]}]}